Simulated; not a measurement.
{"formula": "BaZnGa", "space_group": "Cmce", "property": "Bader charges", "method": {"name": "r²SCAN, with Bader's analysis of the density", "program": "our DFT code", "known_error": "In our tests on over 100 crystals, our DFT code's and VASP's mean charges of an element differed by 0.01 e in the median, and by about 0.3 e at most, in perchlorates, where our DFT code's match a calculation with all the electrons."}, "notes": ["A Bader charge is not an oxidation state: in a salt it's usually smaller, and in an alloy it also counts how the atoms share the space.", "Our own script averages the atoms' charges, and gives any maximum of the density on a bond between two like atoms of a non-metal or metalloid to those atoms.", "Electrons between the atoms, as in an electride, count as an atom's unless the density has a maximum there."], "values": {"mean_charges_e": {"Ba": 1.2, "Zn": -0.47, "Ga": -0.73}, "mean_basin_volumes_Å3": {"Ba": 30.5, "Zn": 26.0, "Ga": 29.5}}, "structure": {"cell": {"a": 10.247, "b": 8.809, "c": 7.625}, "sites": [["Ba", "8e", 0.25, 0.1237, 0.25], ["Zn", "8f", 0, 0.1286, 0.5826], ["Ga", "8f", 0, 0.1232, 0.9145]], "relaxed_in": "r²SCAN", "starting_structure": "a calculated one from the Alexandria database"}, "ground_state": {"method": "r²SCAN", "program": "our DFT code", "energy_above_hull_meV_per_atom": 44, "magnetic_order": "none"}, "run_times": {"this_property": ["Our DFT code, r²SCAN single point with Bader charges (12 atoms, 288 k-points): 22 s on 16 vCPUs (Intel Xeon)."]}}